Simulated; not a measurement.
{"step": "SiH3N(CH3)2* → SiH2N(CH3)2* + H*", "covered_by": "O*, 12 in the cell, or 12.3 a nm²", "face": "CsCl-type RuSi(110)", "about": "Part of a network of reactions for the thermal atomic layer deposition of RuSi on itself. The slab was cut from the crystal at rev-vdW-DF2's lattice (a = 2.931 Å), and is 6.3 Å thick, with its lowest 50% of atoms held and Ru and Si outermost. In rev-vdW-DF2 it had the lowest surface energy of 8 endings of 5 low-index faces that aren't polar, each in its smallest cell, at chemical potentials midway between those of the film's equilibria with its two neighbouring solids. In rev-vdW-DF2's tests of this slab with Cl, CO and an adatom, a finer k-mesh than the energies' moved an energy of adsorption by up to 0.03 eV (1.5%), a wider cell (where the site was the same) by 0.02 eV (1.1%), and more held layers by 0.04 eV (2.2%), where the percentages are of those energies' mean size. The film is taken to be this form of the crystal, though it may grow in another, or be amorphous.", "method": "Plane-wave PAW DFT in our DFT code. rev-vdW-DF2 made the structures and vibrations, from starts that learned potentials proposed, and r²SCAN+rVV10, optB88-vdW and RPBE are single points on those structures. optB88-vdW is close kin to rev-vdW-DF2, so their agreement shows little. RPBE has no dispersion, so it binds large fragments too weakly, to the slab and to each other. A star marks what is adsorbed. Energies are electronic, with no zero-point energy unless they say so. PET-MAD ran with D3 dispersion. The slab is Ru32Si32, with its lowest 32 atoms held, in a cell of 0.97 nm² by 25 Å, with a dipole correction. Its k-mesh is 2×2 shifted for structures and 3×3 for energies, which are extrapolated from a Gaussian smearing of 0.2 eV. Each energy had a search for lower electronic states. rev-vdW-DF2's also tested for a magnet, and the other methods have spin only where it found one. In a bond or a structure the slab's atoms are marked (s) and the layer's (l), and z is from the slab's highest atom under the layer alone. Atoms count as bonded within 1.22 times the sum of their covalent radii plus 0.1 Å, and hollows of different stacking aren't told apart. Wavenumbers are with the slab held still, so by the reduced mass the stretch of a bond to one of its atoms is too low, by up to about half where that atom is much the lighter. The layer is held still too, so the stretch of a heavy atom's bond to one of its light atoms can be several times too low. The layer's copies are spectators, and whatever the equation names is added to them. Every structure has that same count, which stay whole on the slab but are arranged anew, and its energy is taken against the layer alone, as its own search arranged it, which needn't be the lowest way. What is added can squeeze the spectators into the rest of a small cell, which can cost more than on a wide face at this coverage. Only a metal atom that is added, bare or in a complex, may bond to spectators, and not if one of its ligands is their like. Any other bond to one counts as another species, and so as another step. Whether such a layer would form, or last at a process's temperature, isn't tested here. Each reactant and product is at its lowest found, in a cell of its own with the whole layer. But SiH3N(CH3)2* was sought by landing the free molecule, so a lower form may lie behind a barrier. A path may pass through such a form, and the values still count from the given one.", "the_layer_alone_in_rev-vdW-DF2": {"copies_by_their_bonds": {"O to 2 Si": 6, "O to 2 Ru and 1 Si": 4, "O to 1 Ru and 2 Si": 2}, "it_rebuilds_the_face": "It moves atoms of the slab by up to about 1.5 Å."}, "search": "The learned potential PET-MAD began 18 scans and 40 guesses with the bonds half made, tried tops in 64 further arrangements of the spectators, and refined the lowest.", "known_errors": ["Against 15 barriers of small molecules on Ru, Rh, Ir and NiAl, derived from measurements (three are those of functionals that match molecular beams, one of them RPBE), the mean absolute error was 0.41 eV (46% of the mean size) in rev-vdW-DF2, 0.50 (55%) in r²SCAN+rVV10, 0.35 (39%) in optB88-vdW and 0.16 (18%) in RPBE. On average rev-vdW-DF2 put the 7 from the gas 0.56 eV (77%) too low, the 5 splittings on the surface 0.29 eV (31%) too low and the 3 recombinations 0.28 eV (22%) too high. In rev-vdW-DF2, 29 differences between them of over 0.2 eV (0.87 on average) were 58% off, and 86% had the right sign. So rev-vdW-DF2 missed our pass mark (0.2 eV and 25%, with differences under 50% off and 85% right in sign). RPBE met it. Trends between faces are barely tested. No measured case had a halogen, a precursor or a large ligand, or was on Mo or a silicide.", "That check is of clean faces. Among spectators only two values were checked, water's binding among O on Ru and CO's barrier to burning among O on Rh (with 0.44 of a layer, against the measured 0.5), and the mean absolute error was 0.18 eV (20% of the mean size) in rev-vdW-DF2, 0.33 (37%) in r²SCAN+rVV10, 0.18 (21%) in optB88-vdW and 0.27 (30%) in RPBE. These are too few for a pass.", "A lower arrangement may exist. A fragment that is no step's reactant has seldom had such a start.", "Of 161 random states and tops on covered faces, a search twice as long from another seed found one lower by over 0.1 eV for 29 (18%), by 1.12 eV at most, and only a higher one for 25. It found one for 1 of the 2 that had none.", "In 14 random cases with no spin in the narrower cells, VASP's r²SCAN+rVV10 gave the saddles' heights over their two ends within 0.008 eV of this program's on average (1.0% of their mean size), and 0.04 eV at worst."], "outcome": "Its barrier is unknown, which doesn't show that the step is slow. At the top that was found, a spectator had reacted or been pushed off, or an atom of the slab had left its site. That may mean that the layer leaves it no room or reacts with it, or only that the search failed.", "notes": ["SiH3N(CH3)2* is bound differently on the clean face (N to 1 Si; Si to 2 Ru and 1 Si; H to 1 Ru (×2)), so the two faces' values are of unlike states."], "doubts": ["Some of these results are doubtful; see the notes after them."], "notes_on_the_results": {"doubts": ["SiH3N(CH3)2*, with the layer, moves an atom of the slab by about 2.07 Å, so it doesn't simply lie on the face as that was cut.", "In rev-vdW-DF2 1 of 7 starts of SiH3N(CH3)2* didn't stay as they were. The lowest of those moved an atom of the surface by 2.2 Å, 0.19 eV below the given state, which may be short-lived.", "On PET-MAD 33 of 112 starts of SiH3N(CH3)2* broke up, so it may split where it reaches the slab, as most of those starts put it in a ready hole in the layer. Its state is only the lowest that stayed whole.", "On PET-MAD 52 of 112 starts of SiH3N(CH3)2* on the clean face broke up, so it may split as it lands. Its state is only the lowest that stayed whole.", "H*, with the layer, moves an atom of the slab by about 1.58 Å, so it doesn't simply lie on the face as that was cut.", "In rev-vdW-DF2 2 of 4 starts of H* didn't stay as they were. The lowest of those moved an atom of the surface by 2.2 Å, 0.19 eV above the given state."]}, "run_times": ["a search for a fragment's layers with the learned potential PET-MAD (84 atoms): 2,364 s on 16 vCPUs (AMD EPYC).", "anneals by molecular dynamics, and relaxations with a learned potential, and not DFT (76 atoms): 105 s on one shared H100.", "relaxations with a learned potential, and not DFT (76 atoms): 3 s on one shared H100.", "rev-vdW-DF2 relaxation of a slab in our DFT code, 3 runs (76 atoms): 90 to 119 s each on 16 vCPUs (AMD EPYC).", "rev-vdW-DF2 single point on a slab in our DFT code, with a search for lower electronic states, 4 runs (76 to 89 atoms): 23 to 476 s each on 16 vCPUs (AMD EPYC, Intel Xeon).", "a search for a fragment's poses with the learned potential PET-MAD (77 atoms): 728 s on 16 vCPUs (AMD EPYC).", "a search for a step's saddles with the learned potential PET-MAD, 2 runs (77 to 89 atoms): 771 to 1,400 s each on 16 vCPUs (AMD EPYC).", "a search for a fragment's poses among spectators with the learned potential PET-MAD (89 atoms): 801 s on 16 vCPUs (AMD EPYC).", "rev-vdW-DF2 search for a saddle and its ends in our DFT code, with the learned potential PET-MAD choosing the steps (89 atoms): 963 s on 16 vCPUs (Intel Xeon).", "r²SCAN+rVV10 single point on a slab in our DFT code, with a search for lower electronic states, 2 runs (76 to 89 atoms): 94 to 524 s each on 16 vCPUs (AMD EPYC, Intel Xeon).", "optB88-vdW single point on a slab in our DFT code, with a search for lower electronic states, 2 runs (76 to 89 atoms): 49 to 85 s each on 16 vCPUs (Intel Xeon).", "RPBE single point on a slab in our DFT code, with a search for lower electronic states, 2 runs (76 to 89 atoms): 26 to 30 s each on 16 vCPUs (AMD EPYC).", "rev-vdW-DF2 force constants of an adsorbate by finite differences in our DFT code, 3 runs (89 atoms): 396 to 840 s each on 16 vCPUs (Intel Xeon)."]}